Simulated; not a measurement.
{"series": "Exchange of Cl in WOCl4 with a co-reactant, in the gas", "what_changes": "the co-reactant", "about": "These values are gathered from the members' own records, and the series may have further members that aren't given here. A pair of members is compared in the methods that have both. The methods disagree on it if two put it in opposite orders, each by more than any stated margin, and it's otherwise too close to tell if one is within that margin. Signs are counted likewise. A percentage is null where the mean size is within the margin. Agreement between methods doesn't show that they're right.", "quantities": [{"quantity": "the reaction's enthalpy at 298 K, in kJ/mol", "methods_and_checks": ["Single points, in Gaussian bases, on PBE0-D3(BJ) structures, with shared vibrational and spin–orbit terms. CCSD(T) is in a triple-zeta basis, with MP2's correction to quadruple zeta. A member may never have been made. The check that follows covers only the members that are marked as within it. On 30 measured exchange enthalpies (nearly all the mean, per ligand, of replacing all of a centre's halides, methyls or hydrides with HF or water), ωB97M-V is off by a mean of 5 kJ/mol (11%), and passes the marks that were set beforehand."], "members": [{"member": "H2, which leaves H on the centre and gives H–Cl", "ωB97M-V": 58.0, "PBE0-D3(BJ)": 63.8, "r²SCAN-D4": 77.4, "ωB97M(2)": 66.3, "CCSD(T)": 63.8}, {"member": "SiH4, which leaves H on the centre and gives SiH3–Cl", "ωB97M-V": -15.8, "PBE0-D3(BJ)": -8.0, "r²SCAN-D4": 0.0, "ωB97M(2)": -5.7, "CCSD(T)": -8.9}, {"member": "HF, which leaves F on the centre and gives H–Cl", "note": "It's within the check.", "ωB97M-V": -25.2, "PBE0-D3(BJ)": -14.5, "r²SCAN-D4": -26.2, "ωB97M(2)": -19.4, "CCSD(T)": -18.0}, {"member": "NH3, which leaves NH2 on the centre and gives H–Cl", "ωB97M-V": 20.3, "PBE0-D3(BJ)": 25.8, "r²SCAN-D4": 29.0, "ωB97M(2)": 21.4, "CCSD(T)": 16.5}, {"member": "H2O, which leaves OH on the centre and gives H–Cl", "ωB97M-V": -2.7, "PBE0-D3(BJ)": 5.8, "r²SCAN-D4": 0.4, "ωB97M(2)": 0.6, "CCSD(T)": 0.0}], "agreement": {"margin": 4.0, "all methods": {"on_each_member's_sign": {"agree": 3, "disagree": 0, "too_close_to_tell": 2}, "on_each_pair's_order": {"agree": 9, "disagree": 0, "too_close_to_tell": 1}}, "PBE0-D3(BJ) against ωB97M-V": {"on_each_member's_sign": {"agree": 4, "disagree": 0, "too_close_to_tell": 1}, "on_each_pair's_order": {"agree": 10, "disagree": 0}, "mean_difference": 7.66, "mean_absolute_difference_as_percent_of_the_mean_size": 31.4, "mean_absolute_difference_in_changes_between_members_as_percent_of_their_mean_size": 6.5}, "r²SCAN-D4 against ωB97M-V": {"on_each_member's_sign": {"agree": 3, "disagree": 0, "too_close_to_tell": 2}, "on_each_pair's_order": {"agree": 9, "disagree": 0, "too_close_to_tell": 1}, "mean_difference": 9.2, "mean_absolute_difference_as_percent_of_the_mean_size": 39.3, "mean_absolute_difference_in_changes_between_members_as_percent_of_their_mean_size": 26.4}, "ωB97M(2) against ωB97M-V": {"on_each_member's_sign": {"agree": 4, "disagree": 0, "too_close_to_tell": 1}, "on_each_pair's_order": {"agree": 10, "disagree": 0}, "mean_difference": 5.72, "mean_absolute_difference_as_percent_of_the_mean_size": 23.4, "mean_absolute_difference_in_changes_between_members_as_percent_of_their_mean_size": 11.4}, "CCSD(T) against ωB97M-V": {"on_each_member's_sign": {"agree": 4, "disagree": 0, "too_close_to_tell": 1}, "on_each_pair's_order": {"agree": 10, "disagree": 0}, "mean_difference": 3.76, "mean_absolute_difference_as_percent_of_the_mean_size": 21.6, "mean_absolute_difference_in_changes_between_members_as_percent_of_their_mean_size": 12.9}}}, {"quantity": "the saddle point's enthalpy over the separate reactants at 298 K, in kJ/mol", "methods_and_checks": ["Single points, in Gaussian bases, on PBE0-D3(BJ) structures, with shared vibrational and spin–orbit terms. CCSD(T) is in a triple-zeta basis, with MP2's correction to quadruple zeta. A member may never have been made. The check that follows covers only the members that are marked as within it. A check on 9 measured activation energies (of β-hydride elimination from alkyls of B, Al and Ga, and of the decay of SiH4, Si2H6 and GeH4) missed its marks, as only 5 gave a saddle in PBE0. With ωB97M-V added for such saddles, 9 of the same cases give one, and ωB97M-V is off by a mean of 10 kJ/mol (6.3%), and most on Si2H6, whose saddle lies under its products. Its changes between like molecules are 83% off, and too few are clear for a verdict. Any complex of the two reactants isn't calculated here. Where a Lewis acid meets a base such as NH3 or H2O, the barrier from their complex can be higher by 100 kJ/mol or more."], "members": [{"member": "H2, which leaves H on the centre and gives H–Cl", "ωB97M-V": 158.4, "PBE0-D3(BJ)": 143.3, "r²SCAN-D4": 147.5, "ωB97M(2)": 155.3, "CCSD(T)": 156.2}, {"member": "SiH4, which leaves H on the centre and gives SiH3–Cl", "ωB97M-V": 79.4, "PBE0-D3(BJ)": 74.3, "r²SCAN-D4": 82.3, "ωB97M(2)": 77.8, "CCSD(T)": 79.7}, {"member": "HF, which leaves F on the centre and gives H–Cl", "ωB97M-V": 21.4, "PBE0-D3(BJ)": 24.4, "r²SCAN-D4": 10.7, "ωB97M(2)": 21.6, "CCSD(T)": 26.3}, {"member": "NH3, which leaves NH2 on the centre and gives H–Cl", "ωB97M-V": 61.2, "PBE0-D3(BJ)": 54.5, "r²SCAN-D4": 51.1, "ωB97M(2)": 55.4, "CCSD(T)": 55.1}, {"member": "H2O, which leaves OH on the centre and gives H–Cl", "ωB97M-V": 17.2, "PBE0-D3(BJ)": 16.5, "r²SCAN-D4": 7.5, "ωB97M(2)": 16.2, "CCSD(T)": 18.5}], "agreement": {"margin": 4.0, "all methods": {"on_each_member's_sign": {"agree": 5, "disagree": 0}, "on_each_pair's_order": {"agree": 9, "disagree": 0, "too_close_to_tell": 1}}, "PBE0-D3(BJ) against ωB97M-V": {"on_each_member's_sign": {"agree": 5, "disagree": 0}, "on_each_pair's_order": {"agree": 10, "disagree": 0}, "mean_difference": -4.92, "mean_absolute_difference_as_percent_of_the_mean_size": 9.1, "mean_absolute_difference_in_changes_between_members_as_percent_of_their_mean_size": 12.4}, "r²SCAN-D4 against ωB97M-V": {"on_each_member's_sign": {"agree": 5, "disagree": 0}, "on_each_pair's_order": {"agree": 9, "disagree": 0, "too_close_to_tell": 1}, "mean_difference": -7.7, "mean_absolute_difference_as_percent_of_the_mean_size": 13.1, "mean_absolute_difference_in_changes_between_members_as_percent_of_their_mean_size": 8.4}, "ωB97M(2) against ωB97M-V": {"on_each_member's_sign": {"agree": 5, "disagree": 0}, "on_each_pair's_order": {"agree": 10, "disagree": 0}, "mean_difference": -2.26, "mean_absolute_difference_as_percent_of_the_mean_size": 3.5, "mean_absolute_difference_in_changes_between_members_as_percent_of_their_mean_size": 4.1}, "CCSD(T) against ωB97M-V": {"on_each_member's_sign": {"agree": 5, "disagree": 0}, "on_each_pair's_order": {"agree": 10, "disagree": 0}, "mean_difference": -0.36, "mean_absolute_difference_as_percent_of_the_mean_size": 4.4, "mean_absolute_difference_in_changes_between_members_as_percent_of_their_mean_size": 7.5}}}]}